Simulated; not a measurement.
{"formula": "KAsSe2", "space_group": "Cc", "property": "relaxed structure and ground state", "method": {"name": "r²SCAN+D3", "program": "dft", "in_general": "The crystal is relaxed with density functional theory in a plane-wave PAW code, using r²SCAN+D3, with spin. That is r²SCAN, a meta-GGA functional, with the D3(BJ) correction for dispersion forces. DFT starts from a learned potential's guess (PET-MAD or PET-OMat) where that lies near the starting structure, and from the starting structure too where the guess goes far. A few collinear magnetic orders are tried wherever a moment survives, and the relaxation keeps the starting symmetry unless such an order lowers it. All this is at 0 K, for perfectly ordered crystals, without zero-point energy, spin–orbit coupling or a Hubbard U. D3 adds an attraction between pairs of atoms, whose strength goes by their elements and their numbers of neighbours. It is used with Becke–Johnson damping and without its three-body term. D4 has one, but its pair terms differ too, since they depend on charges and have other fitted numbers. In the binding between layers, chains or molecules, that difference outweighed the triples in about half of 38 crystals that we compared. For some elements the pairs' strength can change abruptly with the number of neighbours, which put steps of up to 75 meV per atom in the energies of their measured crystals as we scaled the cells. Such steps turned up with Cr, Mn, Fe, Co, Ni, Ge, Mo, Tc, Ru, Pd, In, Sn, W, Re, Tl and Pb, though seldom with some of them.", "caveats": ["It is sometimes given in P1, a subgroup of this structure's Cc."]}, "structure": {"cell": {"a": 7.72, "b": 10.449, "c": 12.67, "beta": 108.8}, "sites": [["K", "4a", 0, 0.0282, 0], ["K", "4a", 0.0602, 0.2811, 0.7651], ["As", "4a", 0.0138, 0.4268, 0.4418], ["As", "4a", 0.0685, 0.3412, 0.1727], ["Se", "4a", 0.3059, 0.4878, 0.2089], ["Se", "4a", 0.3555, 0.2264, 0.0038], ["Se", "4a", 0.3411, 0.0535, 0.7416], ["Se", "4a", 0.3777, 0.1278, 0.4763]], "relaxed_in": "r²SCAN+D3", "starting_structure": "a calculated one from the Materials Project", "before_relaxation": {"space_group": "Cc", "cell": {"a": 7.836, "b": 10.796, "c": 12.763, "beta": 107.81}, "sites": [["K", "4a", 0, 0.014, 0], ["K", "4a", 0.0596, 0.2744, 0.7615], ["As", "4a", 0.0119, 0.4261, 0.4442], ["As", "4a", 0.0746, 0.3511, 0.1783], ["Se", "4a", 0.3071, 0.4932, 0.2112], ["Se", "4a", 0.3431, 0.2189, 0.0012], ["Se", "4a", 0.3488, 0.0459, 0.7471], ["Se", "4a", 0.3921, 0.1241, 0.4842]]}}, "values": {"volume_Å3_per_atom": 30.23, "density_g_per_cm3": 3.73, "formation_energy_eV_per_atom": -0.725, "band_gap_eV": 1.8, "least_direct_gap_eV": 1.91, "magnetic_order": "none"}, "measured": ["Measured at an unlisted temperature: a = 7.750 Å, b = 10.576 Å, c = 12.627 Å and β = 107.87° (Sheldrick and Häusler, Zeitschrift für anorganische und allgemeine Chemie 561, 139, 1988; COD 1540955). The relaxed volume is 1.8% smaller. In the measured cell, the relaxed fractional coordinates put every atom within 0.13 Å of its measured place."], "notes_on_the_results": {"notes": ["Relaxed KAsSe₂: space group Cc, 16 atoms in the primitive cell, 30.23 Å³ per atom, 3.73 g/cm³", "Neighbours: K1 has 7 Se at 3.35 to 3.70 Å and 2 As at 3.62 and 3.88 Å [1 more As at 4.29 Å]. K2 has 7 Se at 3.18 to 3.53 Å and 2 As at 3.81 and 3.87 Å [2 more As at 4.12 Å]. As1 has 3 Se (1 at 2.30, 1 at 2.45 and 1 at 2.46 Å) and 1 K at 3.62 Å. As2 has 3 Se (1 at 2.32, 1 at 2.46 and 1 at 2.47 Å) and 2 K at 3.81 and 3.88 Å. Se1 and Se2 have 1 As at 2.30 to 2.32 Å and 4 K at 3.18 to 3.51 Å. Se3 and Se4 have 2 As at 2.45 to 2.47 Å (97 to 98° apart) and 3 K at 3.27 to 3.70 Å.", "Formation energy: −0.725 eV per atom, from bcc K (space group Im-3m), grey As (space group R-3m) and trigonal Se (space group P3_121).", "Magnetism: no moments survive from a start with parallel spins.", "Band gap (r²SCAN+D3): 1.80 eV, indirect, from a point near k = (0, 0.36, 0) to a point near k = (0.05, 1, −0.21). The least direct gap is 1.91 eV, at a point near k = (0.05, 1, −0.23). Here k is in the reciprocal axes of the conventional cell."]}, "run_times": {"this_calculation": ["The learned potential PET-MAD, first guess at the structure, which DFT may not use (16 atoms): 12 s on 4 vCPUs (Intel Xeon).", "r²SCAN+D3 single point (16 atoms, 24 k-points, spin-polarised): 43 s on 4 vCPUs (Intel Xeon).", "r²SCAN+D3 single point (16 atoms, 75 k-points): 7 s on 16 vCPUs (AMD EPYC).", "r²SCAN+D3 relaxation (16 atoms, 24 k-points, 8 steps): 13 s on 16 vCPUs (AMD EPYC).", "r²SCAN+D3 single point with band energies, 2 runs (16 atoms, 24 k-points): 24 s (bands at 80 k-points) and 1.8 min (bands at 58 k-points) on 16 vCPUs.", "r²SCAN+D3 single point with band energies (16 atoms, 24 k-points, bands at 10 k-points): 20 s on 4 vCPUs (AMD EPYC).", "s-dftd3, D3 dispersion energies at several volumes (16 atoms): 1 s on 4 vCPUs (AMD EPYC).", "Together these used 46 vCPU-minutes."]}}